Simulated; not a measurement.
{"film": "amorphous In–Ga–Zn oxide (In:Ga:Zn = 2:1:3)", "defect": "one added F", "series": "Added F atoms in amorphous In–Ga–Zn oxide (In:Ga:Zn = 2:1:3), from site to site", "method": "Plane-wave PAW DFT in our DFT code, at the one k-point (¼, ¼, ¼) and at the film's own fixed lattice. r²SCAN found the structures, with the middle of a smooth cutoff at 330 eV in the searches and then at 540 eV. HSE06, DD-PBE0 and HISS are single points at those structures, at 510 eV. DD-PBE0 has 1/ε∞ = 0.26 of exact exchange, by the film's calculated ε∞, and HISS is a double range-separated hybrid. An even number of electrons was relaxed without spin, and then tested for a lower magnetic state in r²SCAN, but not in the hybrids. \"HSE06, relaxed\" is no single point, but has each structure converged again in HSE06. At each charge DFT relaxed starting structures about the site. Where a first round of those gave a form of the wanted sort, with an even number of electrons, a learned potential proposed more. The lowest form of that sort was taken, which needn't be the lowest in the cell. Where hops were searched, it then settled, step by step, into any lower minimum that it reaches with its charge kept, either over less than 0.2 eV or, if that minimum is no hop away, by a way no higher than its lowest hop. The film wasn't annealed about it. Only the ion F⁻ was searched, between the film's atoms or in the place of an O that it pushes out. The first starts lay within about 3.5 Å of the chosen O, and were followed wherever they relaxed to. A formation energy has the Fermi level at the same method's conduction edge, counts F from ½F₂ at rest, and has Kumagai and Oba's correction for a charge's images. The edges are from a 2×2×2 mesh through Γ. Electrons that spread over more than a quarter of the atoms are the band's, and give no value. Atoms' charges and spins, lengths and harmonic wavenumbers are r²SCAN's, the last with all but the defect's own atoms held. A free energy adds the ideal gases, those atoms' modes and an O₂'s spin states, less the chosen O's three modes for each O of the film that those atoms include or replace, and no other change in the film's vibrations or edges. To see whether the glass itself had relaxed, each of r²SCAN's forms was undone and relaxed, which can miss a gain. A form one hop away wasn't, and may include one. It's the end of a hop that was recorded, and others may end lower. In, Ga and Zn count as bonded to O, F or N within 2.65, 2.35 and 2.5 Å, and to Cl within 0.35 more. Two anions are bonded within 2.1 Å, or 2.3 with Cl. A metal's count of O leaves out an added O₂. Its bond to O is broken or made if it passes that length by 0.15 Å on both sides. Coordinates are in Å from the middle of the defect's anions, or from the O that has most of a lone hole, as are a form's distances to the chosen site and to other forms. The film's change leaves out any atom that is added or taken out, with its bonds.", "film's_making": "The film is modelled by 7 cubic, periodic and stoichiometric cells of 162 atoms, with no surface and no hydrogen of their own. A learned potential cooled each from a melt, at 10 K/ps from 1,900 to 700 K, at no pressure. 3 more of this film's cells were dropped for beginning to crystallise. r²SCAN relaxed the cells to zero pressure, though a cube keeps a shear stress of about 1 GPa, and aged them: it put a vacancy (neutral, and +2) or a proton at each O, or a hydride beside each metal atom, relaxed, undid that and relaxed again, and kept any form that was over 0.04 eV lower with no O–O or metal–metal bond. A wider search can still find lower ones. A sputtered or ALD film isn't made so, and its structure may differ.", "known_errors": "At 30 sites of ten such defects in three compositions, r²SCAN's search was repeated with up to twice the starts and other random shakes. Of their 55 forms, 51 kept their energy within 0.05 eV. The other four differed by 0.3 to 0.5 eV (20 to 35% of r²SCAN's mean gap), two each way, so a search can miss a lower form. In cells four times as large, relaxed again in r²SCAN at the lower cutoff and with no new search, 55 formation energies moved by 0.13 eV, and 39 levels by 0.12 (root mean squares; both about 9% of that gap). Those of charged added O, of two holes and of two trapped electrons moved by up to 0.5. At the same structures, 16 r²SCAN levels differed in VASP by 0.04 eV, and 47 formation energies by 0.08 (root mean squares; 3 and 6% of that gap).", "lab_check": "No energy or level of this defect in an amorphous film was compared with a measurement, so those and their trends with composition are unchecked. In crystals, the enthalpies of making ZnF₂ and GaF₃ from their metals' oxides and F₂, with O₂ given off, were compared with measured ones, at 298 K and with r²SCAN's harmonic modes. HSE06's were 2.5% off (0.05 eV for each F; a root mean square), within our bar of 0.2 eV, r²SCAN's and DD-PBE0's 3%, and HISS's 6%. HSE06's gap of amorphous InGaZnO₄ is 21% under measured ones, and DD-PBE0's and HISS's are 8 to 9% over.", "cell": {"atoms": "In24 Ga12 Zn36 O90", "side_Å": 12.63, "film's_density_g/cm³": 6.06}, "site": "cell 2, site 155, an O that was chosen at random, apart from its cell's others", "cell's_gap_eV": {"r²SCAN": 1.14, "HSE06": 2.24, "DD-PBE0": 3.03, "HISS": 3.15, "HSE06, relaxed": 2.3}, "calculated_static_permittivity_in_the_correction": 14.4, "charges": [{"charge": "−1", "starting_structures": "54", "it_is": "a fluoride ion", "its_anions": [{"atom": "F", "its_metals_(and_how_many_O_each_has)": "Zn at 2.09 Å (3 O), In at 2.27 Å (4 O), In at 2.37 Å (5 O)", "Bader_charge_e": -0.81}], "from_the_chosen_site_Å": 7.19, "film's_change": {"furthest_move": "O by 0.70 Å", "move_over_0.5_Å": "1 O", "bonds_broken": "1 In–O", "bonds_made": "1 Ga–O"}, "atoms_within_3.5_Å_xyz": "F 0.00 0.00 0.00; Zn 1.16 1.47 0.91; In -0.20 -0.16 -2.26; In -0.72 -2.20 0.47; O -1.38 -1.64 -1.49; O -0.37 2.56 1.26; Zn -2.01 1.70 1.18; O 1.64 0.17 2.44; O 1.99 -0.44 -2.15; O -0.89 -1.43 2.56; O 1.22 -2.78 0.58; O -0.38 1.86 -2.45; O 2.86 1.66 0.11; Zn 0.00 0.21 3.45", "its_own_atoms'_wavenumbers_cm⁻¹": [358, 230, 146], "formation_energy_eV": {"r²SCAN": -3.29, "HSE06": -3.2, "DD-PBE0": -3.56, "HISS": -3.81, "HSE06, relaxed": -3.23}, "of_which_the_images'_correction_in_r²SCAN_eV": 0.09, "to_add_for_a_free_energy_eV": {"against": "1 bar of F₂", "100 °C": 0.31, "250 °C": 0.42}}], "notes": ["At charge −1, this is the form into which it settled while its hops were searched, 0.07 eV under the first search's lowest in r²SCAN."], "note_on_the_runs": "A run of rough relaxations has up to four, with the time of all and the steps of the longest.", "run_times": ["rough r²SCAN relaxations of a search, in our DFT code, 17 runs (162 to 163 atoms): 101 to 1,399 s each on 4 vCPUs (AMD EPYC, AMD EPYC 9755, Intel Xeon).", "relaxations with a learned potential, and not DFT (163 atoms): 6 s on one shared H100.", "r²SCAN relaxation and single point, in our DFT code, 4 runs (162 to 163 atoms): 143 to 319 s each on 8 vCPUs (AMD EPYC, Intel Xeon).", "single points in HSE06, DD-PBE0, HISS, with the search for lower states, in our DFT code, 2 runs (163 atoms): 37 to 53 s each on one H100.", "HSE06 relaxation and single point, in our DFT code, 2 runs (163 atoms): 22 to 28 s each on one H100.", "r²SCAN force constants by finite differences, in our DFT code, 3 runs (162 to 163 atoms): 189 to 239 s each on 8 vCPUs (AMD EPYC, Intel Xeon).", "the molecule F₂ in each method, with its modes, in our DFT code (2 atoms): 148 s on 8 vCPUs (AMD EPYC).", "rough r²SCAN relaxations of a search, in our DFT code (162 atoms): 32 s on 8 vCPUs (AMD EPYC).", "single points in HSE06, DD-PBE0, HISS, with the search for lower states, in our DFT code (162 atoms): 574 s on 16 vCPUs (AMD EPYC).", "HSE06 relaxation and single point, in our DFT code (162 atoms): 355 s on 16 vCPUs (AMD EPYC).", "single points in r²SCAN, HSE06, DD-PBE0, HISS, with the search for lower states, in our DFT code (162 atoms): 3,157 s on 32 vCPUs (Intel Xeon).", "single points in HSE06, with the search for lower states, in our DFT code (162 atoms): 38 s on one H100."]}